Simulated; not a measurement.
{"material": "amorphous Ge₂₈Se₄₉S₂₃", "family": "selector and phase-change alloys", "design": {"base": "Se", "second": "Ge", "second_percent": 28, "third": "S", "third_percent": 23, "fourth": null, "fourth_percent": 0}, "nominal_atomic_percent": {"Ge": 28.0, "S": 23.0, "Se": 49.0}, "method": "A learned potential (a NEP) cooled 6 melts of about 100 atoms (starting temperature 1200 K) at 0.7 K/ps, under 0.3 GPa, and another, PET-MAD, annealed them. r²SCAN+rVV10 then relaxed each glass's atoms and volume at 0 K. The melts were cooled under a load, which was chosen to bring six trial glasses near their measured densities. So fast a quench leaves more disorder than a real glass has, and the composition may really crystallise or unmix. VASP then calculated the cells in r²SCAN+rVV10 at one k-point, without spin. A learned potential proposes how the ions follow a strain or a field, and directions in which it slides are pinned. That can leave one cell's modulus a fifth too high. The moduli are Voigt's averages, an upper bound. Neighbours are counted within 0.4 Å of the sum of their covalent radii but not across four-membered rings, and their means are over the atoms. The mean bond length averages each kind of bond's median. The formation energy is from the elements' crystals and molecules, with no correction. The electrons' responses are plain r²SCAN's. The spectrum is of independent electrons on a finer mesh, with the empty bands raised by HSE06's shift. Tauc's line is fitted where α is 100,000 to 400,000 per cm. The index is at 1550 nm, from that spectrum alone. The index leaves out the defects' absorption, below the Tauc gap or under 0.25 eV in r²SCAN. A nearly gapless cell's index can be a fifth from the others'.", "check_against_measurements": {"summary": "Against measurements on chalcogenide films and glasses, this method's mean error, and its root-mean-square error in a change, were: density 3% low and 4% (32 cases, and 1 with no value); Young's modulus 14% low and 20% (32 cases); index 7% high and 11% (18 cases); dielectric constant κ 4% high and 24% (8 cases, and 2 with no value); Tauc gap 22% low and 29% (27 cases). Over amorphous materials of all sorts, they were 1% high and 2% for 50 bond lengths, and 1% high and 13% for 53 coordination numbers. Between like materials the Tauc gap did no better than predicting no change. There were too few cases to judge dielectric constant κ. No formation energy or thermal conductivity was compared.", "properties": {"density": {"bar": "met", "least_change_taken_as_resolved": "10%"}, "Young's modulus": {"bar": "missed, with an error in a change of 20%, against a bar of 13% and 44% for predicting no change", "least_change_taken_as_resolved": "22%"}, "refractive index": {"bar": "missed, with an error in a change of 11%, against a bar of 3.5% and 22% for predicting no change", "least_change_taken_as_resolved": "13%"}, "mean bond length": {"bar": "missed, with an error in a change of 2.7% among films, against a bar of 2% and 22% for predicting no change", "least_change_taken_as_resolved": "4%"}, "mean coordination number": {"bar": "missed, with an error in a change of 13% (15% among films), against a bar of 10% and 69% for predicting no change", "least_change_taken_as_resolved": "17%"}}, "failed": {"Tauc gap, between like materials": "an error in a change of 29%, against a bar of 9% and 24% for predicting no change"}}, "remarks": ["Tauc's line is fitted to the cells' mean r²SCAN spectrum of independent electrons, raised by that much, where α is 100,000 to 400,000 cm⁻¹."], "density_g_per_cm3": {"mean": 3.642, "standard_error": 0.049, "cells": 6}, "youngs_modulus_gpa": {"mean": 13.673, "standard_error": 1.137, "cells": 6}, "refractive_index": {"mean": 2.29, "standard_error": 0.021, "cells": 4}, "static_dielectric_constant": {"mean": 7.458, "standard_error": 0.566, "cells": 4}, "tauc_gap_ev": {"mean": 1.828, "standard_error": 0.041, "cells": 4}, "mean_coordination": {"mean": 2.567, "standard_error": 0.004, "cells": 6}, "mean_bond_length_angstrom": {"mean": 2.325, "standard_error": 0.0, "cells": 6}, "formation_energy_ev_per_atom": {"mean": -0.19, "standard_error": 0.005, "cells": 6}, "neighbours": {"Ge": {"S": {"number": 1.458, "median_distance_angstrom": 2.241}, "Se": {"number": 2.524, "median_distance_angstrom": 2.377}}, "S": {"Ge": {"number": 1.775, "median_distance_angstrom": 2.241}, "Se": {"number": 0.225, "median_distance_angstrom": 2.208}}, "Se": {"Ge": {"number": 1.442, "median_distance_angstrom": 2.377}, "S": {"number": 0.105, "median_distance_angstrom": 2.208}, "Se": {"number": 0.476, "median_distance_angstrom": 2.352}}}, "spectrum": {"note": "Near and below the gap it includes the defect states that so fast a quench leaves.", "photon_energy_ev": [0.8, 1.3, 1.8, 2.3, 2.8, 3.3, 3.8, 4.3, 4.8], "epsilon_2": [0.0, 0.0, 0.087, 0.492, 1.675, 3.581, 4.514, 4.679, 4.501]}, "notes_on_the_results": {"remarks": ["HSE06's highest filled and lowest empty levels at Γ, which may be a defect's, lie 2.12, 1.66, 1.56, 1.86 eV apart in the cells. It puts the six levels on each side of the gap 0.64 eV further apart, on average, than r²SCAN does.", "The cells' own indices are 2.296, 2.236, 2.291, 2.337, and those cells' mean density is 3.616 g/cm³."]}, "run_times": ["melt and quench on a learned NEP in LAMMPS, and an anneal on PET-MAD-S 1.6, 6 runs (100 atoms): 662 to 1,151 s each on 4 vCPUs (AMD EPYC, Intel Xeon).", "r²SCAN+rVV10 relaxation in VASP, 6 runs (100 atoms): 329 to 2,571 s each on 16 vCPUs (AMD EPYC, Intel Xeon).", "r²SCAN response to a field in VASP, 4 runs (100 atoms): 1,100 to 1,760 s each on 16 vCPUs (Intel Xeon).", "r²SCAN+rVV10 force constants in VASP, 4 runs (100 atoms): 695 to 991 s each on 16 vCPUs (AMD EPYC, Intel Xeon).", "r²SCAN+rVV10 elastic constants in VASP, 6 runs (100 atoms): 583 to 1,169 s each on 16 vCPUs (AMD EPYC, Intel Xeon).", "HSE06 levels in VASP, 4 runs (100 atoms): 153 to 191 s each on 16 vCPUs (Intel Xeon).", "r²SCAN optical spectrum in VASP, 4 runs (100 atoms): 513 to 799 s each on 16 vCPUs (AMD EPYC, Intel Xeon)."]}